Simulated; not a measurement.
{"formula": "SnGeO3", "space_group": "P2_1/c", "property": "surface energy and band edges", "of": {"face": "(2 1 0)", "termination": "2 O, with Sn2Ge2 at 0.92 Å beneath it as cut"}, "method": {"name": "r²SCAN+rVV10 on a slab, with HSE06 for the band edges that are marked so", "program": "dft", "known_error": "In our tests on ten faces, ionisation energies were on average 0.4 eV off in HSE06 and 0.8 in r²SCAN, and up to 1.1 and 1.7 too low (MgO), and seven faces' affinities 0.3 and 0.4 eV off on average, and up to 0.9 and 1.2; the surface energy is untested."}, "notes": ["Layers, chains or molecules can stay where the learned potential left them, with forces under the limit, so the outer atoms' moves are unsure.", "The cut isn't flat, but goes round some atoms.", "The cut breaks 3.6 Sn–O (2.17 to 2.45 Å) bonds per nm², for the two new faces together.", "The slab is bare and stoichiometric. A learned potential (PET-OMat) chose its cut and starting positions, from which r²SCAN+rVV10 relaxed it, with its middle held. A reconstruction may have been missed.", "The values leave out spin–orbit coupling.", "The remaining notes are on the crystal's structure and ground state.", "The gap in r²SCAN+rVV10 is typically 20 to 30% too narrow, by our tests."], "caution": "The crystal's structure or ground state is in some doubt; see the notes after the results.", "values": {"surface_energy_J_per_m2": 0.24, "ionisation_energy_eV": 5.66, "electron_affinity_eV": 3.47, "ionisation_energy_hse06_eV": 5.95, "electron_affinity_hse06_eV": 3.09, "gap_at_face_eV": 2.19, "tensile_surface_stress_averaged_over_directions_N_per_m": 0.2, "outer_atoms_move_out_from_slab_middle_A": {"O": -0.09}}, "structure": {"cell": {"a": 6.874, "b": 9.084, "c": 5.8, "beta": 104.42}, "sites": [["Sn", "4e", 0.1307, 0.0793, 0.2857], ["Ge", "4e", 0.2852, 0.7367, 0.5172], ["O", "4e", 0.1024, 0.6236, 0.9642], ["O", "4e", 0.1573, 0.5687, 0.4745], ["O", "4e", 0.435, 0.7427, 0.8121]], "relaxed_in": "r²SCAN+rVV10", "starting_structure": "a calculated one from the Alexandria database", "slab": {"atoms": 120, "thickness_A": 18.8, "surface_cell": {"a": 5.8, "b": 19.43, "gamma": 95.1}}}, "ground_state": {"method": "r²SCAN+rVV10", "program": "dft", "energy_above_hull_meV_per_atom": 128, "magnetic_order": "none"}, "notes_on_the_results": {"notes": ["The remaining notes are on the crystal's structure and ground state.", "Another structure of this formula, one from OQMD in space group R-3, lies 106 meV per atom below the crystal."]}, "run_times": {"this_property": ["The learned potential PET-OMat, first guess at the structure, which DFT may not use (20 atoms): 9 s on 4 vCPUs (AMD EPYC).", "The learned potential PET-OMat, screening and relaxations of candidate slabs, 3 runs (at most 128 atoms): from 2.4 min (1 face) to 9.0 min (16 faces) on 16 vCPUs, summing to 14 min.", "r²SCAN+rVV10 relaxation in a fixed cell, 6 runs (cell with vacuum): from 11 s (40 atoms, 6 k-points, 5 steps) to 3.2 min (120 atoms, 3 k-points, 7 steps) on 16 vCPUs, summing to 5.8 min.", "r²SCAN+rVV10 single point, 10 runs: from 10 s (40 atoms, 6 k-points, cell with vacuum) to 62 s (60 atoms, 8 k-points, cell with vacuum) on 16 vCPUs, summing to 4.5 min.", "r²SCAN+rVV10 single point, 2 runs (20 atoms): 26 s (48 k-points) and 28 s (40 k-points) on 4 vCPUs (Intel Xeon).", "r²SCAN+rVV10 single point with band energies, 3 runs (cell with vacuum): from 70 s (60 atoms, 12 k-points, bands at 18 k-points) to 98 s (120 atoms, 8 k-points, bands at 14 k-points) on 16 vCPUs, summing to 4.3 min.", "r²SCAN+rVV10 single point with band energies, 2 runs (20 atoms, bands at 1 k-point): 21 s (24 k-points) and 26 s (36 k-points) on 4 vCPUs (Intel Xeon).", "HSE06 single point with band energies (20 atoms, 36 k-points, bands at 1 k-point): 33 s on 16 vCPUs (AMD EPYC).", "HSE06 single point, 3 runs (cell with vacuum): from 2.2 min to 2.5 min (both of those: 40 atoms, 6 k-points) on 16 vCPUs, summing to 7.1 min.", "Together these used 9.9 vCPU-hours.", "These runs were for 3 cuts of its faces together."]}}